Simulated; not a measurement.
{"formula": "RbPbAuS2", "space_group": "Cmme", "property": "spin–orbit splittings at the band edges", "method": {"name": "r²SCAN with spin–orbit coupling", "program": "dft", "known_error": "In our tests on 11 semiconductors with no atom heavier than tellurium, r²SCAN's split-off energies were typically 5% under the measured ones (in Carrier and Wei, arXiv:cond-mat/0403409), while its gaps are usually too narrow, and its spin splittings have had only one test against measurement (Sakano et al., arXiv:1205.3005)."}, "notes": ["The bands, and so the gap, were made self-consistent with spin–orbit coupling, with no atom moved.", "The crystal has an inversion, which with time reversal keeps every level twofold, so no band's spins are split.", "Coordinates of k are in the reciprocal axes of the conventional cell.", "The remaining notes are on the crystal's structure and ground state.", "Without spin–orbit coupling, the gap in r²SCAN+rVV10 of a compound of Pb, Bi or Po can be far wider than the real one, as it is in PbTe and Bi₂Te₃.", "With spin–orbit coupling a gap in r²SCAN+rVV10 is usually too narrow, so it needn't be nearer the real one than the gap without."], "structure": {"cell": {"a": 7.209, "b": 14.897, "c": 5.559}, "sites": [["Rb", "4g", 0, 0.25, 0.2598], ["Pb", "4a", 0.25, 0, 0], ["Au", "4d", 0, 0, 0.5], ["S", "8m", 0, 0.1236, 0.7545]], "relaxed_in": "r²SCAN+rVV10", "starting_structure": "a calculated one from the Alexandria database"}, "values": {"r²SCAN_gap_without_the_coupling_eV": 0.55, "r²SCAN_gap_with_the_coupling_eV": 0.38, "valence_top_at": "zone-boundary point k = (0, 1, 0)", "conduction_bottom_at": "Γ", "valence_spin_splitting_meV": 0, "valence_spin_splitting_coefficient_α_eV_Å": 0, "conduction_spin_splitting_meV": 0, "conduction_spin_splitting_coefficient_α_eV_Å": 0}, "ground_state": {"method": "r²SCAN+rVV10", "program": "dft", "energy_above_hull_meV_per_atom": 104, "magnetic_order": "none"}, "notes_on_the_results": {"notes": ["Without the coupling, neither edge is a threefold level that lies clear of the other bands, so no split-off energy is given."]}, "run_times": {"this_property": ["r²SCAN single point, 2 runs (10 atoms): 6 s (36 k-points) and 17 s (120 k-points) on 4 vCPUs (Intel Xeon).", "r²SCAN single point with band energies (10 atoms, 90 k-points, bands at 79 k-points): 8 s on 16 vCPUs (Intel Xeon).", "r²SCAN single point with band energies (10 atoms, 90 k-points, bands at 15 k-points): 15 s on 4 vCPUs (Intel Xeon).", "r²SCAN+SOC single point with band energies (10 atoms, 48 k-points, with a search for the band edges over many further k-points): 13 s on 16 vCPUs (Intel Xeon).", "Together these used 8.1 vCPU-minutes."]}}